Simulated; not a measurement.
{"formula": "Mg2SiO4", "space_group": "Pnma", "property": "quasiparticle band gap", "method": {"name": "G₀W₀ from r²SCAN, without phonons or spin–orbit coupling", "program": "our DFT code", "known_error": "In our tests on 11 crystals to which it gave over 7 eV, G₀W₀ from r²SCAN missed the measured band gap by 0.45 eV on average and by up to 0.9, and was too wide in all five oxides and too narrow in three of four fluorides."}, "notes": ["Excitons absorb light below this gap: by some tens of meV in a covalent semiconductor, by up to several tenths of an eV in an oxide, and by 1 to 4 eV where molecular ions or separate groups, such as NO₂⁻ or VO₄³⁻, hold them.", "Our DFT code gives the quasiparticle levels, and our own scripts extrapolate them in plane waves and k-points and interpolate them onto a denser mesh of k-points."], "caution": "The crystal's structure or ground state is in some doubt; see the notes after the results.", "structure": {"cell": {"a": 10.183, "b": 5.974, "c": 4.752}, "sites": [["Mg", "4a", 0, 0, 0], ["Mg", "4c", 0.2233, 0.25, 0.4911], ["Si", "4c", 0.4062, 0.25, 0.9259], ["O", "4c", 0.0535, 0.25, 0.722], ["O", "4c", 0.4084, 0.25, 0.266], ["O", "8d", 0.163, 0.5326, 0.2765]], "relaxed_in": "r²SCAN", "starting_structure": "a measured one from the Crystallography Open Database"}, "values": {"band_gap_eV": 8.39, "gap_type": "direct", "valence_top_at": "Γ", "conduction_bottom_at": "Γ", "least_direct_gap_eV": 8.39, "numerical_error_eV": 0.09, "quasiparticle_weight_at_valence_top": 0.81, "quasiparticle_weight_at_conduction_bottom": 0.87, "gap_between_the_same_states_in_r²SCAN_eV": 5.66, "gap_between_the_same_states_with_bare_exchange_eV": 15.4}, "measured": ["Measured: band gap 7.8 eV (forsterite).", "Measured: band gap 8.8 eV (forsterite, olivine, approximate).", "Measured: band gap 8.4 eV (forsterite, single crystal).", "Measured: band gap 8.8 eV (forsterite).", "Measured: optical gap 7.5 eV (forsterite, single crystal, onset of absorption, possibly excitonic, band gap may be higher, optical transmission)."], "ground_state": {"method": "r²SCAN", "program": "our DFT code", "energy_above_hull_meV_per_atom": 0, "band_gap_eV": 5.66, "magnetic_order": "none"}, "notes_on_the_results": {"notes": ["On 24 k-points, with the screening and the empty bands cut off at 100 eV, G₀W₀'s gap is an unconverged 7.77 eV. Extrapolating the mesh, from 8 and 24 points, changes that by −0.01 eV. Extrapolating the basis, by runs with harder PAW files and cutoffs of up to 260 eV on a coarser mesh, and by a remainder that is fitted to higher cutoffs in small cells, changes it by +0.63 eV. The numerical error is about ±0.09 eV, mostly from the basis.", "The remaining notes are on the crystal's structure and ground state.", "Only estimates put some other structures of this formula higher, so one may still be lower. They rest partly on a stored DFT result in ABINIT's r²SCAN, shifted by a fit to the scale of our DFT code's r²SCAN, and partly on structures that a learned potential relaxed, and DFT didn't."]}, "run_times": {"this_property": ["Our DFT code, G₀W₀@r²SCAN quasiparticle energies with their ground state, 4 runs (28 atoms): from 76 s (2 k-points, 753 bands, 100 eV screening cutoff) to 7.3 min (2 k-points, 1,487 bands, 165 eV screening cutoff) on 4 vCPUs (Intel Xeon), summing to 18 min.", "Our DFT code, G₀W₀@r²SCAN quasiparticle energies with their ground state, 2 runs (28 atoms): 4.2 min (24 k-points, 753 bands, 100 eV screening cutoff) and 7.6 min (2 k-points, 2,848 bands, 260 eV screening cutoff) on 16 vCPUs (AMD EPYC).", "Our DFT code, r²SCAN single point with band energies (28 atoms, 36 k-points, bands at 7 k-points): 15 s on 4 vCPUs (Intel Xeon).", "Together these used 4.4 vCPU-hours."]}}